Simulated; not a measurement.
{"property": "how strain changes a point defect's energies", "host": "bcc W", "formula": "W", "defect": "Sc on a site of W", "symbol": "Sc_W", "method": "Plane-wave PAW DFT, in a supercell of 128 sites with 6×6×6 k-points, Methfessel–Paxton smearing of 0.2 eV and the defect's own symmetry, at 0 K and without vibrations, dispersion or spin–orbit coupling. It started on that site and was rattled and relaxed, and no other site was searched. PBEsol relaxed the atoms to 0.005 eV/Å without strain, and to 0.01 at each strain of the series. r²SCAN and RPBE each moved the atoms again, without strain. Each method has its own lattice and elastic constants, and its cutoff's middle is 390 eV in PBEsol, 450 eV in r²SCAN and 390 eV in RPBE. Each relaxed cell was searched for lower electronic states of that symmetry. A strained one starts from the unstrained structure and magnetic order, so another form may come lower under strain. Dipoles come from the stress less the perfect supercell's, averaged over the defect's own symmetry.", "known_error": "On about 4×4×4 k-points the main method (PBEsol, or RPBE in Fe, Co and Ni) missed 63 measured volumes of solutes and vacancies in elemental metals by just over 25% of their mean size on average, with every clear sign right, which narrowly fails a mark that was set beforehand. It was worst in iron and for both vacancies that were checked, whose contractions came out about twice the measured ones. No compound was checked. The series' departures from straight lines depend on the k-mesh, and are unsure.", "definitions": "Strain and stress are positive in tension. The conventional cell's a lies along x and its b in the plane of x and y, and tensors are listed as xx, yy, zz, yz, xz and xy. The elastic dipole is minus the formation energy's slope in the strain, with the atoms' chemical potentials fixed. The relaxation volume is that energy's slope in the pressure, where 1 Å³ is 6.24 meV/GPa. It's the crystal's change of volume at a fixed number of sites. An atom's listed neighbours are only its nearest, and may leave out bonds that are over about a tenth longer. Under biaxial strain the crystal is a film on the named plane with a free face, and under uniaxial stress a bar along the named direction with free sides, both by linear elasticity.", "notes": [], "host_crystal": {"space_group": "Im-3m", "a_b_c_Å": {"PBEsol": [3.154, 3.154, 3.154], "r²SCAN": [3.169, 3.169, 3.169], "RPBE": [3.197, 3.197, 3.197]}, "volume_per_atom_Å3": {"PBEsol": 15.69, "r²SCAN": 15.91, "RPBE": 16.34}, "bulk_modulus_GPa": {"PBEsol": 322, "r²SCAN": 319, "RPBE": 293}, "elastic_constants_in_PBEsol_GPa": {"C11": 549, "C12": 209, "C44": 149}}, "structure_in_PBEsol": {"point_group_within_0.04_Å": "m-3m", "in_words": "One Sc has 8 W at 2.77 Å, and lies on a site of W, which in the perfect crystal has 8 neighbours at a mean 2.73 Å.", "nearest_atoms_Å": ["Sc 0.00 0.00 0.00", "W 1.60 1.60 -1.60", "W -1.60 -1.60 1.60", "W -1.60 -1.60 -1.60", "W -1.60 1.60 -1.60", "W 1.60 1.60 1.60", "W 1.60 -1.60 -1.60", "W 1.60 -1.60 1.60", "W -1.60 1.60 1.60"]}, "Bader_charges_and_volumes_in_PBEsol": "Sc +1.24 e and 9.6 Å³", "elastic_dipole_eV": {"PBEsol": [4.1, 4.1, 4.1, 0.0, 0.0, 0.0], "r²SCAN": [4.8, 4.8, 4.8, 0.0, 0.0, 0.0], "RPBE": [4.8, 4.8, 4.8, 0.0, 0.0, 0.0]}, "relaxation_volume_Å3": {"PBEsol": 2.1, "r²SCAN": 2.4, "RPBE": 2.6}, "slopes_of_the_formation_energy": {"meV_per_%_of_biaxial_strain": {"(1 1 0)": {"PBEsol": -48, "r²SCAN": -57, "RPBE": -57}}, "meV_per_%_of_strain_under_uniaxial_stress": {"[1 0 0]": {"PBEsol": -18, "r²SCAN": -22, "RPBE": -22}}}, "agreement_of_the_methods": "Each of the defect's volumes and slopes has 3 methods. Of the 3 that aren't close to zero, they agree on every sign, and their range is a median 17% of the largest size.", "series_in_PBEsol": {"hydrostatic_pressure": {"volume_change_%": [-1.5, 0.0, 1.5], "pressure_GPa": [5.0, 0.0, -4.67], "defect": {"change_in_formation_energy_meV": [58, 0, -65], "mean_distance_from_Sc_to_its_8_nearest_W_Å": [2.75, 2.767, 2.784]}}, "biaxial_strain_on_(1 1 0)": {"strain_%": [-2.0, -1.0, 0.0, 1.0, 2.0], "stress_GPa": [-12.59, -5.97, 0.0, 5.35, 10.14], "volume_change_per_unit_strain": 1.17, "defect": {"change_in_formation_energy_meV": [68, 40, 0, -58, -125], "mean_distance_from_Sc_to_its_8_nearest_W_Å": [2.741, 2.754, 2.767, 2.781, 2.795]}}, "uniaxial_stress_along_[1 0 0]": {"strain_%": [-1.0, 0.0, 1.0], "stress_GPa": [-4.45, 0.0, 4.21], "volume_change_per_unit_strain": 0.45, "defect": {"change_in_formation_energy_meV": [15, 0, -21], "mean_distance_from_Sc_to_its_8_nearest_W_Å": [2.762, 2.767, 2.773]}}}, "run_times": ["PBEsol relaxation, in the DFT code (128 atoms): 122 s on 32 vCPUs (AMD EPYC 9755).", "PBEsol relaxation and search for lower states of the perfect supercell, in the DFT code (128 atoms): 66 s on 32 vCPUs (AMD EPYC).", "PBEsol relaxation and search for lower states, in the DFT code (128 atoms): 713 s on 32 vCPUs (Intel Xeon).", "PBEsol relaxations and searches for lower states under strain of the perfect supercell, in the DFT code, 3 runs (128 atoms): 230 to 774 s each on 32 vCPUs (AMD EPYC).", "PBEsol relaxations and searches for lower states under strain, in the DFT code, 3 runs (128 atoms): 723 to 1,528 s each on 32 vCPUs (AMD EPYC, Intel Xeon).", "r²SCAN relaxation and search for lower states of the perfect supercell, in the DFT code (128 atoms): 96 s on 32 vCPUs (AMD EPYC).", "r²SCAN relaxation and search for lower states, in the DFT code (128 atoms): 650 s on 32 vCPUs (Intel Xeon).", "RPBE relaxation and search for lower states of the perfect supercell, in the DFT code (128 atoms): 68 s on 32 vCPUs (AMD EPYC).", "RPBE relaxation and search for lower states, in the DFT code (128 atoms): 503 s on 32 vCPUs (Intel Xeon)."]}